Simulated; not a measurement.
{"formula": "La2Ti3O9", "space_group": "P2_1", "property": "elastic stiffness", "method": {"name": "r²SCAN, from the stresses under strains of about 1% with the atoms relaxed, at 0 K", "program": "dft", "known_error": "In our tests of r²SCAN on semiconductors and insulators without moments, the bulk modulus was typically 6% from the measured one (167 crystals), and the shear modulus 4%, mostly too high (57)."}, "notes": ["The constants are the independent ones, in Voigt's notation, with x along a and y in the plane of a and b.", "The first three moduli are a polycrystal's, as Hill's means of Reuss's and Voigt's bounds, and they give the sound speeds and the Debye temperature. The hydrostatic bulk modulus is a single crystal's, in the limit of zero pressure. The minimum conductivity is Cahill's estimate of what vibrations alone would carry in the same solid fully disordered, at high temperature, and isn't the crystal's.", "An elastically stable crystal can still have unstable vibrations.", "The remaining notes are on the crystal's structure and ground state.", "In a wide-gap oxide of Ti, V, Nb, Ta, Mo or W, the gap in r²SCAN is typically 0 to 15% below the measured edge of absorption, by our tests."], "caution": "Some of these results are doubtful; see the notes after them.", "structure": {"cell": {"a": 8.482, "b": 5.816, "c": 8.754, "beta": 113.81}, "sites": [["La", "2a", 0.2022, 0, 0.0852], ["La", "2a", 0.1789, 0.5115, 0.7419], ["Ti", "2a", 0.0988, 0.4643, 0.3055], ["Ti", "2a", 0.4737, 0.9357, 0.8146], ["Ti", "2a", 0.4956, 0.7334, 0.4771], ["O", "2a", 0.0048, 0.2453, 0.1458], ["O", "2a", 0.0085, 0.724, 0.1933], ["O", "2a", 0.0263, 0.3773, 0.458], ["O", "2a", 0.3126, 0.3708, 0.0311], ["O", "2a", 0.3275, 0.8671, 0.908], ["O", "2a", 0.3466, 0.9755, 0.3924], ["O", "2a", 0.3423, 0.4632, 0.3785], ["O", "2a", 0.4073, 0.7038, 0.6655], ["O", "2a", 0.4345, 0.2205, 0.7035]], "relaxed_in": "r²SCAN", "starting_structure": "a calculated one from the Alexandria database"}, "values": {"bulk_modulus_GPa": 84.3, "shear_modulus_GPa": 29.8, "young_modulus_GPa": 79.9, "poisson_ratio": 0.34, "elastically_stable": true, "elastic_constants_GPa": {"C11": 94.9, "C12": 47.6, "C13": 71.6, "C22": 161, "C23": 56.4, "C33": 204, "C44": 16.8, "C55": 27.7, "C66": 38.5, "C15": -1.2, "C25": -11.6, "C35": -20.8, "C46": -12.8}, "density_g_per_cm3": 4.75, "hydrostatic_bulk_modulus_GPa": 78.4, "bulk_modulus_bounds_GPa": [78.4, 90.2], "shear_modulus_bounds_GPa": [24.0, 35.6], "universal_anisotropy_index": 2.6, "bulk_over_shear_modulus": 2.83, "young_moduli_along_x_y_z_GPa": [62.4, 132, 135], "linear_compressibilities_along_x_y_z_per_TPa": [7.59, 3.64, 1.54], "longitudinal_sound_speed_km_per_s": 5.11, "transverse_sound_speed_km_per_s": 2.5, "mean_sound_speed_km_per_s": 2.81, "debye_temperature_K": 346, "minimum_lattice_thermal_conductivity_W_per_m_K": 0.96}, "ground_state": {"method": "r²SCAN", "program": "dft", "energy_above_hull_meV_per_atom": 90, "magnetic_order": "none"}, "notes_on_the_results": {"notes": ["The crystal is so anisotropic that its polycrystal's shear modulus, and what follows from that, is only a rough guide.", "The remaining notes are on the crystal's structure and ground state.", "The crystal's relaxation moved far from the starting structure.", "Another structure of this formula, one from the Materials Project in space group C2, lies 60 meV per atom below the crystal."]}, "run_times": {"this_property": ["r²SCAN relaxation in a fixed cell for the elastic constants, 9 runs (28 atoms, 48 k-points): from 26 s (4 steps) to 68 s (7 steps) on 16 vCPUs, summing to 7.7 min."]}}